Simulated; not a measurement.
{"material": "amorphous Ga₂Si₂O₇ on GaN", "family": "amorphous insulators on GaN and silicon carbide", "design": {"channel": "GaN", "host": "Ga", "guest": "Si", "share": 0.5, "nitrogen": 0}, "what": "one periodic stack of amorphous Ga₂Si₂O₇ and GaN(0001), with two interfaces", "formula": "Ga142H18N120O86Si22", "method": "Quenched from the melt with the learned potential PET-MAD, and partly relaxed in r²SCAN with the channel's inner planes held. The barriers use this stack's line-up, HSE06 edges for the channel, and dielectric-dependent PBE0 edges for the vibrating glass. The channel is two mirrored halves, whose backs are capped with hydrogen and face each other across a gap.", "check_against_measurements": {"summary": "Barriers for holes were compared with 18 photoemission values from three groups, mostly of simple oxides on GaN. A change of insulator within one group's values was 0.63 eV off, against 1.03 eV for predicting no change, but among the metal oxides alone it was hardly better than predicting no change. Barriers for electrons failed the same check (1.6 eV off, no better than no change), and oxynitrides, the interface's own dipole and the other properties are unchecked.", "properties": {"barrier for holes": {"bar": "missed, with an error in a change of 0.63 eV, where 0.5 was allowed and predicting no change gives 1.03", "least_change_taken_as_resolved": "0.65 eV"}}, "failed": {"barrier for electrons": "an error in a change of 1.63 eV, against a bar of 0.50 and 1.60 for predicting no change"}}, "known_limit": "Against 12 measured cases on GaN and SiC, ten of this method's conduction edges were within about 0.8 eV, as often high as low. MgO's was about 3 eV too low, and that of an oxide of Al and Ti 1.5 eV too high. So a change in the barrier for electrons between insulators was no better than predicting none.", "caveats": ["By our own rule, a cell is partly crystallised if its cations' strongest Bragg peak is over half a perfect crystal's. Glassy ones have 0.15 to 0.4 of it, and some lie between.", "The hybrid's gaps of these glasses can miss those of real films by about 2 eV either way. Silica's is 9.9 eV against a measured 8.9 (Afanas'ev and Stesmans, 2000), and MgO's barriers on GaN are 2.3 eV for holes and 0.1 for electrons, against a measured 1.2 and 2.8 (Supardan and colleagues, 2019)."], "against_photoemission": "This very pair wasn't compared. In the check's Ga₂O₃ on GaN, the insulator's conduction edge over the channel's valence edge is 0.38 eV below one group's measured value, and the barrier for holes is within 0.1 eV of one group's measured value. In the check's SiO₂ on GaN, the barrier for holes is within 0.1 eV of the median of 2 series of measurements (whose values span 1.2 eV). This design may miss by another amount.", "quench_ps": 13.8, "partly_crystallised": false, "strongest_bragg_peak_of_the_cations": 0.224, "barriers_ev": {"electrons": 2.114, "holes": 1.569}, "r2scan_gap_at_one_k_point_ev": 1.944, "largest_force_left_ev_angstrom": 0.078, "structure_from_learned_potential": {"lattice_angstrom": [[9.567, 5.524, 0.0], [-9.567, 5.524, 0.0], [0.0, 0.0, 48.28]], "sites_fractional": [["Ga", 0.9907, 0.4886, 0.5773], ["Ga", 0.1403, 0.8174, 0.5814], ["Ga", 0.9956, 0.9969, 0.5826], ["Ga", 0.1546, 0.3197, 0.5806], ["Ga", 0.3321, 0.6708, 0.5757], ["Ga", 0.3303, 0.1674, 0.5825], ["Ga", 0.5024, 0.5069, 0.5815], ["Ga", 0.6693, 0.8377, 0.5836], ["Ga", 0.4929, 0.0022, 0.5857], ["Ga", 0.6577, 0.3365, 0.5848], ["Ga", 0.8374, 0.6572, 0.5818], ["Ga", 0.8304, 0.1679, 0.5746], ["N", 0.1628, 0.6629, 0.5674], ["N", 0.3208, 0.9925, 0.5714], ["N", 0.1652, 0.1595, 0.5672], ["N", 0.3271, 0.4968, 0.5705], ["N", 0.502, 0.8353, 0.5683], ["N", 0.4917, 0.3354, 0.5686], ["N", 0.6685, 0.6724, 0.5693], ["N", 0.8311, 0.0011, 0.5682], ["N", 0.6608, 0.1657, 0.5694], ["N", 0.8258, 0.4891, 0.5655], ["N", 0.9901, 0.8325, 0.5655], ["N", 0.999, 0.3277, 0.5651], ["Ga", 0.1654, 0.6671, 0.5265], ["Ga", 0.3313, 0.9989, 0.529], ["Ga", 0.1666, 0.1642, 0.5274], ["Ga", 0.3329, 0.4982, 0.5274], ["Ga", 0.5028, 0.8357, 0.5275], ["Ga", 0.4994, 0.3334, 0.528], ["Ga", 0.6684, 0.6683, 0.5283], ["Ga", 0.8338, 0.9984, 0.5272], ["Ga", 0.6641, 0.1673, 0.5278], ["Ga", 0.831, 0.4989, 0.5267], ["Ga", 0.9986, 0.8332, 0.5267], ["Ga", 0.0008, 0.3333, 0.5254], ["N", 0.0, 0.5, 0.5141], ["N", 0.1667, 0.8333, 0.5141], ["N", 0.0, 0.0, 0.5141], ["N", 0.1667, 0.3333, 0.5141], ["N", 0.3333, 0.6667, 0.5141], ["N", 0.3333, 0.1667, 0.5141], ["N", 0.5, 0.5, 0.5141], ["N", 0.6667, 0.8333, 0.5141], ["N", 0.5, 0.0, 0.5141], ["N", 0.6667, 0.3333, 0.5141], ["N", 0.8333, 0.6667, 0.5141], ["N", 0.8333, 0.1667, 0.5141], ["Ga", 0.0, 0.5, 0.4736], ["Ga", 0.1667, 0.8333, 0.4736], ["Ga", 0.0, 0.0, 0.4736], ["Ga", 0.1667, 0.3333, 0.4736], ["Ga", 0.3333, 0.6667, 0.4736], ["Ga", 0.3333, 0.1667, 0.4736], ["Ga", 0.5, 0.5, 0.4736], ["Ga", 0.6667, 0.8333, 0.4736], ["Ga", 0.5, 0.0, 0.4736], ["Ga", 0.6667, 0.3333, 0.4736], ["Ga", 0.8333, 0.6667, 0.4736], ["Ga", 0.8333, 0.1667, 0.4736], ["N", 0.1667, 0.6667, 0.4603], ["N", 0.3333, 1.0, 0.4603], ["N", 0.1667, 0.1667, 0.4603], ["N", 0.3333, 0.5, 0.4603], ["N", 0.5, 0.8333, 0.4603], ["N", 0.5, 0.3333, 0.4603], ["N", 0.6667, 0.6667, 0.4603], ["N", 0.8333, 1.0, 0.4603], ["N", 0.6667, 0.1667, 0.4603], ["N", 0.8333, 0.5, 0.4603], ["N", 0.0, 0.8333, 0.4603], ["N", 1.0, 0.3333, 0.4603], ["Ga", 0.1667, 0.6667, 0.4198], ["Ga", 0.3333, 1.0, 0.4198], ["Ga", 0.1667, 0.1667, 0.4198], ["Ga", 0.3333, 0.5, 0.4198], ["Ga", 0.5, 0.8333, 0.4198], ["Ga", 0.5, 0.3333, 0.4198], ["Ga", 0.6667, 0.6667, 0.4198], ["Ga", 0.8333, 1.0, 0.4198], ["Ga", 0.6667, 0.1667, 0.4198], ["Ga", 0.8333, 0.5, 0.4198], ["Ga", 0.0, 0.8333, 0.4198], ["Ga", 1.0, 0.3333, 0.4198], ["N", 0.0, 0.5, 0.4065], ["N", 0.1667, 0.8333, 0.4065], ["N", 0.0, 0.0, 0.4065], ["N", 0.1667, 0.3333, 0.4065], ["N", 0.3333, 0.6667, 0.4065], ["N", 0.3333, 0.1667, 0.4065], ["N", 0.5, 0.5, 0.4065], ["N", 0.6667, 0.8333, 0.4065], ["N", 0.5, 0.0, 0.4065], ["N", 0.6667, 0.3333, 0.4065], ["N", 0.8333, 0.6667, 0.4065], ["N", 0.8333, 0.1667, 0.4065], ["Ga", 0.0, 0.5, 0.366], ["Ga", 0.1667, 0.8333, 0.366], ["Ga", 0.0, 0.0, 0.366], ["Ga", 0.1667, 0.3333, 0.366], ["Ga", 0.3333, 0.6667, 0.366], ["Ga", 0.3333, 0.1667, 0.366], ["Ga", 0.5, 0.5, 0.366], ["Ga", 0.6667, 0.8333, 0.366], ["Ga", 0.5, 0.0, 0.366], ["Ga", 0.6667, 0.3333, 0.366], ["Ga", 0.8333, 0.6667, 0.366], ["Ga", 0.8333, 0.1667, 0.366], ["N", 0.1667, 0.6667, 0.3527], ["N", 0.3333, 1.0, 0.3527], ["N", 0.1667, 0.1667, 0.3527], ["N", 0.3333, 0.5, 0.3527], ["N", 0.5, 0.8333, 0.3527], ["N", 0.5, 0.3333, 0.3527], ["N", 0.6667, 0.6667, 0.3527], ["N", 0.8333, 1.0, 0.3527], ["N", 0.6667, 0.1667, 0.3527], ["N", 0.8333, 0.5, 0.3527], ["N", 0.0, 0.8333, 0.3527], ["N", 1.0, 0.3333, 0.3527], ["H", 0.3333, 1.0, 0.3316], ["H", 0.1667, 0.1667, 0.3316], ["H", 0.3333, 0.5, 0.3316], ["H", 0.5, 0.8333, 0.3316], ["H", 0.6667, 0.6667, 0.3316], ["H", 0.6667, 0.1667, 0.3316], ["H", 0.8333, 0.5, 0.3316], ["H", 0.0, 0.8333, 0.3316], ["H", 1.0, 0.3333, 0.3316], ["Ga", 0.0026, 0.5006, 0.9991], ["Ga", 0.165, 0.8317, 0.9989], ["Ga", 0.0011, 0.9954, 0.9999], ["Ga", 0.1695, 0.3378, 0.9996], ["Ga", 0.3326, 0.6641, 0.0017], ["Ga", 0.329, 0.1685, 0.9996], ["Ga", 0.499, 0.4983, 0.9995], ["Ga", 0.6638, 0.8272, 0.0014], ["Ga", 0.4982, 0.9961, 0.0018], ["Ga", 0.6696, 0.3352, 0.0019], ["Ga", 0.832, 0.6656, 0.0007], ["Ga", 0.8354, 0.1649, 0.999], ["N", 0.1677, 0.668, 0.0134], ["N", 0.3319, 0.0006, 0.0124], ["N", 0.1605, 0.1669, 0.0135], ["N", 0.3355, 0.5007, 0.0144], ["N", 0.4986, 0.8298, 0.0141], ["N", 0.4998, 0.3311, 0.0131], ["N", 0.6652, 0.6627, 0.0142], ["N", 0.8331, 0.9969, 0.0122], ["N", 0.6678, 0.1649, 0.0131], ["N", 0.8378, 0.5019, 0.0133], ["N", 0.9995, 0.8304, 0.0139], ["N", 0.9982, 0.332, 0.0128], ["Ga", 0.1665, 0.6671, 0.0536], ["Ga", 0.3325, 0.0002, 0.0533], ["Ga", 0.1656, 0.1669, 0.0536], ["Ga", 0.3339, 0.4999, 0.0541], ["Ga", 0.4997, 0.8324, 0.0543], ["Ga", 0.4995, 0.3331, 0.0536], ["Ga", 0.6662, 0.6655, 0.054], ["Ga", 0.8339, 0.0001, 0.0533], ["Ga", 0.6675, 0.1666, 0.0537], ["Ga", 0.8349, 0.5009, 0.0538], ["Ga", 0.0001, 0.833, 0.0538], ["Ga", 0.9999, 0.3333, 0.0532], ["N", 0.0, 0.5, 0.0671], ["N", 0.1667, 0.8333, 0.0671], ["N", 0.0, 0.0, 0.0671], ["N", 0.1667, 0.3333, 0.0671], ["N", 0.3333, 0.6667, 0.0671], ["N", 0.3333, 0.1667, 0.0671], ["N", 0.5, 0.5, 0.0671], ["N", 0.6667, 0.8333, 0.0671], ["N", 0.5, 0.0, 0.0671], ["N", 0.6667, 0.3333, 0.0671], ["N", 0.8333, 0.6667, 0.0671], ["N", 0.8333, 0.1667, 0.0671], ["Ga", 0.0, 0.5, 0.1076], ["Ga", 0.1667, 0.8333, 0.1076], ["Ga", 0.0, 0.0, 0.1076], ["Ga", 0.1667, 0.3333, 0.1076], ["Ga", 0.3333, 0.6667, 0.1076], ["Ga", 0.3333, 0.1667, 0.1076], ["Ga", 0.5, 0.5, 0.1076], ["Ga", 0.6667, 0.8333, 0.1076], ["Ga", 0.5, 0.0, 0.1076], ["Ga", 0.6667, 0.3333, 0.1076], ["Ga", 0.8333, 0.6667, 0.1076], ["Ga", 0.8333, 0.1667, 0.1076], ["N", 0.1667, 0.6667, 0.1208], ["N", 0.3333, 1.0, 0.1208], ["N", 0.1667, 0.1667, 0.1208], ["N", 0.3333, 0.5, 0.1208], ["N", 0.5, 0.8333, 0.1208], ["N", 0.5, 0.3333, 0.1208], ["N", 0.6667, 0.6667, 0.1208], ["N", 0.8333, 1.0, 0.1208], ["N", 0.6667, 0.1667, 0.1208], ["N", 0.8333, 0.5, 0.1208], ["N", 0.0, 0.8333, 0.1208], ["N", 1.0, 0.3333, 0.1208], ["Ga", 0.1667, 0.6667, 0.1614], ["Ga", 0.3333, 1.0, 0.1614], ["Ga", 0.1667, 0.1667, 0.1614], ["Ga", 0.3333, 0.5, 0.1614], ["Ga", 0.5, 0.8333, 0.1614], ["Ga", 0.5, 0.3333, 0.1614], ["Ga", 0.6667, 0.6667, 0.1614], ["Ga", 0.8333, 1.0, 0.1614], ["Ga", 0.6667, 0.1667, 0.1614], ["Ga", 0.8333, 0.5, 0.1614], ["Ga", 0.0, 0.8333, 0.1614], ["Ga", 1.0, 0.3333, 0.1614], ["N", 0.0, 0.5, 0.1746], ["N", 0.1667, 0.8333, 0.1746], ["N", 0.0, 0.0, 0.1746], ["N", 0.1667, 0.3333, 0.1746], ["N", 0.3333, 0.6667, 0.1746], ["N", 0.3333, 0.1667, 0.1746], ["N", 0.5, 0.5, 0.1746], ["N", 0.6667, 0.8333, 0.1746], ["N", 0.5, 0.0, 0.1746], ["N", 0.6667, 0.3333, 0.1746], ["N", 0.8333, 0.6667, 0.1746], ["N", 0.8333, 0.1667, 0.1746], ["Ga", 0.0, 0.5, 0.2152], ["Ga", 0.1667, 0.8333, 0.2152], ["Ga", 0.0, 0.0, 0.2152], ["Ga", 0.1667, 0.3333, 0.2152], ["Ga", 0.3333, 0.6667, 0.2152], ["Ga", 0.3333, 0.1667, 0.2152], ["Ga", 0.5, 0.5, 0.2152], ["Ga", 0.6667, 0.8333, 0.2152], ["Ga", 0.5, 0.0, 0.2152], ["Ga", 0.6667, 0.3333, 0.2152], ["Ga", 0.8333, 0.6667, 0.2152], ["Ga", 0.8333, 0.1667, 0.2152], ["N", 0.1667, 0.6667, 0.2284], ["N", 0.3333, 1.0, 0.2284], ["N", 0.1667, 0.1667, 0.2284], ["N", 0.3333, 0.5, 0.2284], ["N", 0.5, 0.8333, 0.2284], ["N", 0.5, 0.3333, 0.2284], ["N", 0.6667, 0.6667, 0.2284], ["N", 0.8333, 1.0, 0.2284], ["N", 0.6667, 0.1667, 0.2284], ["N", 0.8333, 0.5, 0.2284], ["N", 0.0, 0.8333, 0.2284], ["N", 1.0, 0.3333, 0.2284], ["H", 0.3333, 1.0, 0.2496], ["H", 0.1667, 0.1667, 0.2496], ["H", 0.3333, 0.5, 0.2496], ["H", 0.5, 0.8333, 0.2496], ["H", 0.6667, 0.6667, 0.2496], ["H", 0.6667, 0.1667, 0.2496], ["H", 0.8333, 0.5, 0.2496], ["H", 0.0, 0.8333, 0.2496], ["H", 1.0, 0.3333, 0.2496], ["O", 0.132, 0.1642, 0.6665], ["Ga", 0.694, 0.1619, 0.8892], ["Si", 0.3458, 0.9995, 0.6911], ["O", 0.8455, 0.929, 0.7662], ["O", 0.8033, 0.6517, 0.9626], ["O", 0.6294, 0.3969, 0.8004], ["O", 0.6318, 0.7889, 0.7078], ["O", 0.1662, 0.5158, 0.9151], ["O", 0.7355, 0.6675, 0.6534], ["O", 0.1889, 0.0261, 0.9218], ["O", 0.2428, 0.9763, 0.7597], ["O", 0.7444, 0.629, 0.8772], ["O", 0.9813, 0.8395, 0.6715], ["O", 0.4683, 0.9931, 0.8192], ["O", 0.9539, 0.7925, 0.9209], ["O", 0.1642, 0.6654, 0.6357], ["O", 0.628, 0.4972, 0.9207], ["O", 0.642, 0.7956, 0.9632], ["Ga", 0.801, 0.8093, 0.9427], ["O", 0.993, 0.6941, 0.6078], ["Ga", 0.5036, 0.8194, 0.9464], ["O", 0.4322, 0.1215, 0.6677], ["O", 0.7077, 0.665, 0.7856], ["O", 0.3174, 0.2122, 0.6259], ["Si", 0.5184, 0.845, 0.8788], ["O", 0.5808, 0.5773, 0.8332], ["Ga", 0.5639, 0.8977, 0.6421], ["Si", 0.7174, 0.9431, 0.6959], ["Ga", 0.0453, 0.0104, 0.6884], ["O", 0.3925, 0.8626, 0.7722], ["O", 0.0831, 0.2235, 0.6133], ["O", 0.4527, 0.9239, 0.6196], ["Si", 0.3832, 0.8376, 0.8054], ["Si", 0.8234, 0.5812, 0.7319], ["Ga", 0.3198, 0.5528, 0.8879], ["O", 0.9582, 0.4387, 0.6136], ["Si", 0.2318, 0.1829, 0.9334], ["Si", 0.3446, 0.4208, 0.762], ["O", 0.0449, 0.41, 0.7301], ["O", 0.3432, 0.7334, 0.8732], ["O", 0.2246, 0.0335, 0.7023], ["Ga", 0.6587, 0.1591, 0.9496], ["O", 0.8827, 0.5526, 0.8208], ["O", 0.0338, 0.0572, 0.7267], ["O", 0.7915, 0.048, 0.7222], ["Ga", 0.5591, 0.6046, 0.7108], ["O", 0.5043, 0.5502, 0.6246], ["O", 0.7007, 0.5088, 0.6084], ["Si", 0.601, 0.5227, 0.8014], ["O", 0.5175, 0.8689, 0.9113], ["O", 0.2557, 0.4147, 0.6429], ["O", 0.9817, 0.9436, 0.9618], ["O", 0.0411, 0.5257, 0.9613], ["Ga", 0.2133, 0.0934, 0.7397], ["O", 0.9744, 0.936, 0.6176], ["Ga", 0.1029, 0.5802, 0.7168], ["O", 0.6069, 0.004, 0.8658], ["O", 0.9428, 0.5955, 0.7098], ["Si", 0.1806, 0.5275, 0.9501], ["O", 0.8902, 0.5202, 0.9113], ["Si", 0.046, 0.3716, 0.7619], ["Si", 0.2594, 0.7054, 0.663], ["Ga", 0.7607, 0.4919, 0.9405], ["O", 0.1888, 0.4018, 0.9642], ["O", 0.4376, 0.5771, 0.9157], ["O", 0.289, 0.4772, 0.8539], ["Si", 0.4762, 0.4651, 0.93], ["O", 0.0968, 0.2, 0.9286], ["O", 0.4016, 0.6979, 0.6508], ["Ga", 0.8059, 0.4208, 0.787], ["O", 0.982, 0.4394, 0.7823], ["O", 0.4606, 0.5254, 0.6794], ["O", 0.3609, 0.312, 0.9178], ["O", 0.0461, 0.7478, 0.862], ["Ga", 0.9842, 0.4293, 0.9], ["O", 0.5617, 0.3799, 0.653], ["Ga", 0.8489, 0.8657, 0.6447], ["O", 0.9854, 0.826, 0.7946], ["Si", 0.4638, 0.2218, 0.6413], ["O", 0.5916, 0.7567, 0.8681], ["O", 0.2963, 0.8575, 0.6734], ["O", 0.7665, 0.4528, 0.752], ["Si", 0.635, 0.5265, 0.6368], ["O", 0.7027, 0.3371, 0.964], ["O", 0.538, 0.2042, 0.6139], ["Ga", 0.4001, 0.5687, 0.825], ["O", 0.4758, 0.4804, 0.963], ["Ga", 0.8709, 0.6546, 0.6796], ["O", 0.8307, 0.81, 0.8387], ["O", 0.8511, 0.9689, 0.676], ["Ga", 0.9117, 0.1195, 0.9286], ["O", 0.8847, 0.7344, 0.7455], ["O", 0.8928, 0.5423, 0.6554], ["O", 0.7138, 0.5747, 0.7075], ["Ga", 0.9496, 0.7439, 0.8278], ["O", 0.4122, 0.9838, 0.7201], ["O", 0.2245, 0.756, 0.8187], ["Si", 0.4007, 0.5462, 0.6518], ["O", 0.621, 0.9771, 0.6754], ["O", 0.5994, 0.176, 0.9168], ["Ga", 0.8677, 0.4021, 0.8396], ["Ga", 0.9138, 0.678, 0.8906], ["O", 0.524, 0.985, 0.9641], ["O", 0.6882, 0.8625, 0.6226], ["Ga", 0.6272, 0.1327, 0.8307], ["Si", 0.9054, 0.0601, 0.7449], ["O", 0.8239, 0.1584, 0.9599], ["O", 0.3264, 0.676, 0.9609], ["O", 0.966, 0.1994, 0.7632], ["O", 0.1962, 0.5873, 0.6856], ["O", 0.029, 0.4893, 0.8629], ["Si", 0.082, 0.9001, 0.9416], ["O", 0.8806, 0.2366, 0.9027], ["O", 0.4527, 0.5346, 0.7411], ["O", 0.1993, 0.7383, 0.7356], ["O", 0.1518, 0.8359, 0.9612], ["O", 0.7802, 0.2627, 0.8115], ["Si", 0.6945, 0.7031, 0.8554], ["Si", 0.1866, 0.2455, 0.6386], ["Si", 0.996, 0.5803, 0.63], ["O", 0.4516, 0.7412, 0.8134], ["O", 0.8027, 0.9393, 0.9192], ["O", 0.7096, 0.273, 0.8597], ["O", 0.4325, 0.471, 0.7937], ["O", 0.3038, 0.2657, 0.7537], ["Si", 0.3099, 0.8878, 0.7469], ["Ga", 0.1708, 0.6831, 0.8526], ["O", 0.2817, 0.176, 0.9645], ["Si", 0.8582, 0.7932, 0.7742], ["O", 0.2102, 0.432, 0.7718]]}, "structure_after_r2scan": {"lattice_angstrom": [[9.567, 5.524, 0.0], [-9.567, 5.524, 0.0], [0.0, 0.0, 48.28]], "sites_fractional": [["Ga", 0.9938, 0.4901, 0.5776], ["Ga", 0.1436, 0.8195, 0.5816], ["Ga", 0.9993, 0.9981, 0.5823], ["Ga", 0.1578, 0.3214, 0.5808], ["Ga", 0.3335, 0.6714, 0.5764], ["Ga", 0.3367, 0.1704, 0.5833], ["Ga", 0.5055, 0.5093, 0.5816], ["Ga", 0.6723, 0.8394, 0.5839], ["Ga", 0.496, 0.0023, 0.5853], ["Ga", 0.6594, 0.3389, 0.5844], ["Ga", 0.8404, 0.658, 0.582], ["Ga", 0.8332, 0.1693, 0.5754], ["N", 0.1649, 0.6643, 0.5673], ["N", 0.3239, 0.9939, 0.5714], ["N", 0.1695, 0.1616, 0.5677], ["N", 0.3296, 0.4982, 0.5704], ["N", 0.5038, 0.8353, 0.5685], ["N", 0.4948, 0.3385, 0.5682], ["N", 0.6712, 0.674, 0.5693], ["N", 0.8338, 0.0027, 0.5682], ["N", 0.6635, 0.1676, 0.5695], ["N", 0.8291, 0.4907, 0.5656], ["N", 0.9926, 0.833, 0.5655], ["N", 0.0015, 0.3289, 0.5653], ["Ga", 0.1658, 0.6673, 0.5267], ["Ga", 0.3313, 0.9991, 0.5292], ["Ga", 0.1672, 0.1644, 0.5278], ["Ga", 0.3331, 0.4984, 0.5276], ["Ga", 0.5029, 0.8355, 0.5277], ["Ga", 0.4993, 0.3337, 0.5279], ["Ga", 0.6687, 0.6687, 0.5285], ["Ga", 0.8339, 0.9988, 0.5274], ["Ga", 0.6647, 0.1675, 0.528], ["Ga", 0.8315, 0.4991, 0.5268], ["Ga", 0.9987, 0.8331, 0.5268], ["Ga", 0.0009, 0.3333, 0.5257], ["N", 0.0, 0.5, 0.5141], ["N", 0.1667, 0.8333, 0.5141], ["N", 0.0, 0.0, 0.5141], ["N", 0.1667, 0.3333, 0.5141], ["N", 0.3333, 0.6667, 0.5141], ["N", 0.3333, 0.1667, 0.5141], ["N", 0.5, 0.5, 0.5141], ["N", 0.6667, 0.8333, 0.5141], ["N", 0.5, 0.0, 0.5141], ["N", 0.6667, 0.3333, 0.5141], ["N", 0.8333, 0.6667, 0.5141], ["N", 0.8333, 0.1667, 0.5141], ["Ga", 0.0, 0.5, 0.4736], ["Ga", 0.1667, 0.8333, 0.4736], ["Ga", 0.0, 0.0, 0.4736], ["Ga", 0.1667, 0.3333, 0.4736], ["Ga", 0.3333, 0.6667, 0.4736], ["Ga", 0.3333, 0.1667, 0.4736], ["Ga", 0.5, 0.5, 0.4736], ["Ga", 0.6667, 0.8333, 0.4736], ["Ga", 0.5, 0.0, 0.4736], ["Ga", 0.6667, 0.3333, 0.4736], ["Ga", 0.8333, 0.6667, 0.4736], ["Ga", 0.8333, 0.1667, 0.4736], ["N", 0.1667, 0.6667, 0.4603], ["N", 0.3333, 1.0, 0.4603], ["N", 0.1667, 0.1667, 0.4603], ["N", 0.3333, 0.5, 0.4603], ["N", 0.5, 0.8333, 0.4603], ["N", 0.5, 0.3333, 0.4603], ["N", 0.6667, 0.6667, 0.4603], ["N", 0.8333, 1.0, 0.4603], ["N", 0.6667, 0.1667, 0.4603], ["N", 0.8333, 0.5, 0.4603], ["N", 0.0, 0.8333, 0.4603], ["N", 1.0, 0.3333, 0.4603], ["Ga", 0.1667, 0.6667, 0.4198], ["Ga", 0.3333, 1.0, 0.4198], ["Ga", 0.1667, 0.1667, 0.4198], ["Ga", 0.3333, 0.5, 0.4198], ["Ga", 0.5, 0.8333, 0.4198], ["Ga", 0.5, 0.3333, 0.4198], ["Ga", 0.6667, 0.6667, 0.4198], ["Ga", 0.8333, 1.0, 0.4198], ["Ga", 0.6667, 0.1667, 0.4198], ["Ga", 0.8333, 0.5, 0.4198], ["Ga", 0.0, 0.8333, 0.4198], ["Ga", 1.0, 0.3333, 0.4198], ["N", 0.0, 0.5, 0.4065], ["N", 0.1667, 0.8333, 0.4065], ["N", 0.0, 0.0, 0.4065], ["N", 0.1667, 0.3333, 0.4065], ["N", 0.3333, 0.6667, 0.4065], ["N", 0.3333, 0.1667, 0.4065], ["N", 0.5, 0.5, 0.4065], ["N", 0.6667, 0.8333, 0.4065], ["N", 0.5, 0.0, 0.4065], ["N", 0.6667, 0.3333, 0.4065], ["N", 0.8333, 0.6667, 0.4065], ["N", 0.8333, 0.1667, 0.4065], ["Ga", 0.0, 0.5, 0.366], ["Ga", 0.1667, 0.8333, 0.366], ["Ga", 0.0, 0.0, 0.366], ["Ga", 0.1667, 0.3333, 0.366], ["Ga", 0.3333, 0.6667, 0.366], ["Ga", 0.3333, 0.1667, 0.366], ["Ga", 0.5, 0.5, 0.366], ["Ga", 0.6667, 0.8333, 0.366], ["Ga", 0.5, 0.0, 0.366], ["Ga", 0.6667, 0.3333, 0.366], ["Ga", 0.8333, 0.6667, 0.366], ["Ga", 0.8333, 0.1667, 0.366], ["N", 0.1667, 0.6667, 0.3527], ["N", 0.3333, 1.0, 0.3527], ["N", 0.1667, 0.1667, 0.3527], ["N", 0.3333, 0.5, 0.3527], ["N", 0.5, 0.8333, 0.3527], ["N", 0.5, 0.3333, 0.3527], ["N", 0.6667, 0.6667, 0.3527], ["N", 0.8333, 1.0, 0.3527], ["N", 0.6667, 0.1667, 0.3527], ["N", 0.8333, 0.5, 0.3527], ["N", 0.0, 0.8333, 0.3527], ["N", 1.0, 0.3333, 0.3527], ["H", 0.3333, 1.0, 0.3316], ["H", 0.1667, 0.1667, 0.3316], ["H", 0.3333, 0.5, 0.3316], ["H", 0.5, 0.8333, 0.3316], ["H", 0.6667, 0.6667, 0.3316], ["H", 0.6667, 0.1667, 0.3316], ["H", 0.8333, 0.5, 0.3316], ["H", 0.0, 0.8333, 0.3316], ["H", 1.0, 0.3333, 0.3316], ["Ga", 0.0037, 0.5018, 0.9989], ["Ga", 0.1663, 0.8333, 0.999], ["Ga", 0.0021, 0.9965, 0.0001], ["Ga", 0.1706, 0.3391, 0.9996], ["Ga", 0.3338, 0.6656, 0.0015], ["Ga", 0.3297, 0.1702, 0.9996], ["Ga", 0.4998, 0.4996, 0.9995], ["Ga", 0.665, 0.8285, 0.0011], ["Ga", 0.4992, 0.9976, 0.0015], ["Ga", 0.6707, 0.3364, 0.0017], ["Ga", 0.8325, 0.666, 0.0003], ["Ga", 0.8366, 0.1658, 0.9987], ["N", 0.1689, 0.6693, 0.0133], ["N", 0.3332, 0.0025, 0.0124], ["N", 0.1613, 0.1679, 0.0136], ["N", 0.3365, 0.5021, 0.0144], ["N", 0.4998, 0.8312, 0.0139], ["N", 0.501, 0.3327, 0.013], ["N", 0.6664, 0.6641, 0.014], ["N", 0.8342, 0.9981, 0.0122], ["N", 0.6692, 0.1661, 0.013], ["N", 0.8388, 0.5029, 0.0132], ["N", 0.0002, 0.8309, 0.0138], ["N", 0.999, 0.3331, 0.0126], ["Ga", 0.1666, 0.6672, 0.0536], ["Ga", 0.3327, 0.0004, 0.0533], ["Ga", 0.1655, 0.1671, 0.0537], ["Ga", 0.3339, 0.5001, 0.0541], ["Ga", 0.4998, 0.8325, 0.0542], ["Ga", 0.4997, 0.3333, 0.0535], ["Ga", 0.6664, 0.6657, 0.0539], ["Ga", 0.834, 0.0002, 0.0533], ["Ga", 0.6676, 0.1667, 0.0536], ["Ga", 0.835, 0.5012, 0.0537], ["Ga", 0.0, 0.8328, 0.0538], ["Ga", 0.9999, 0.3334, 0.0531], ["N", 0.0, 0.5, 0.0671], ["N", 0.1667, 0.8333, 0.0671], ["N", 0.0, 0.0, 0.0671], ["N", 0.1667, 0.3333, 0.0671], ["N", 0.3333, 0.6667, 0.0671], ["N", 0.3333, 0.1667, 0.0671], ["N", 0.5, 0.5, 0.0671], ["N", 0.6667, 0.8333, 0.0671], ["N", 0.5, 0.0, 0.0671], ["N", 0.6667, 0.3333, 0.0671], ["N", 0.8333, 0.6667, 0.0671], ["N", 0.8333, 0.1667, 0.0671], ["Ga", 0.0, 0.5, 0.1076], ["Ga", 0.1667, 0.8333, 0.1076], ["Ga", 0.0, 0.0, 0.1076], ["Ga", 0.1667, 0.3333, 0.1076], ["Ga", 0.3333, 0.6667, 0.1076], ["Ga", 0.3333, 0.1667, 0.1076], ["Ga", 0.5, 0.5, 0.1076], ["Ga", 0.6667, 0.8333, 0.1076], ["Ga", 0.5, 0.0, 0.1076], ["Ga", 0.6667, 0.3333, 0.1076], ["Ga", 0.8333, 0.6667, 0.1076], ["Ga", 0.8333, 0.1667, 0.1076], ["N", 0.1667, 0.6667, 0.1208], ["N", 0.3333, 1.0, 0.1208], ["N", 0.1667, 0.1667, 0.1208], ["N", 0.3333, 0.5, 0.1208], ["N", 0.5, 0.8333, 0.1208], ["N", 0.5, 0.3333, 0.1208], ["N", 0.6667, 0.6667, 0.1208], ["N", 0.8333, 1.0, 0.1208], ["N", 0.6667, 0.1667, 0.1208], ["N", 0.8333, 0.5, 0.1208], ["N", 0.0, 0.8333, 0.1208], ["N", 1.0, 0.3333, 0.1208], ["Ga", 0.1667, 0.6667, 0.1614], ["Ga", 0.3333, 1.0, 0.1614], ["Ga", 0.1667, 0.1667, 0.1614], ["Ga", 0.3333, 0.5, 0.1614], ["Ga", 0.5, 0.8333, 0.1614], ["Ga", 0.5, 0.3333, 0.1614], ["Ga", 0.6667, 0.6667, 0.1614], ["Ga", 0.8333, 1.0, 0.1614], ["Ga", 0.6667, 0.1667, 0.1614], ["Ga", 0.8333, 0.5, 0.1614], ["Ga", 0.0, 0.8333, 0.1614], ["Ga", 1.0, 0.3333, 0.1614], ["N", 0.0, 0.5, 0.1746], ["N", 0.1667, 0.8333, 0.1746], ["N", 0.0, 0.0, 0.1746], ["N", 0.1667, 0.3333, 0.1746], ["N", 0.3333, 0.6667, 0.1746], ["N", 0.3333, 0.1667, 0.1746], ["N", 0.5, 0.5, 0.1746], ["N", 0.6667, 0.8333, 0.1746], ["N", 0.5, 0.0, 0.1746], ["N", 0.6667, 0.3333, 0.1746], ["N", 0.8333, 0.6667, 0.1746], ["N", 0.8333, 0.1667, 0.1746], ["Ga", 0.0, 0.5, 0.2152], ["Ga", 0.1667, 0.8333, 0.2152], ["Ga", 0.0, 0.0, 0.2152], ["Ga", 0.1667, 0.3333, 0.2152], ["Ga", 0.3333, 0.6667, 0.2152], ["Ga", 0.3333, 0.1667, 0.2152], ["Ga", 0.5, 0.5, 0.2152], ["Ga", 0.6667, 0.8333, 0.2152], ["Ga", 0.5, 0.0, 0.2152], ["Ga", 0.6667, 0.3333, 0.2152], ["Ga", 0.8333, 0.6667, 0.2152], ["Ga", 0.8333, 0.1667, 0.2152], ["N", 0.1667, 0.6667, 0.2284], ["N", 0.3333, 1.0, 0.2284], ["N", 0.1667, 0.1667, 0.2284], ["N", 0.3333, 0.5, 0.2284], ["N", 0.5, 0.8333, 0.2284], ["N", 0.5, 0.3333, 0.2284], ["N", 0.6667, 0.6667, 0.2284], ["N", 0.8333, 1.0, 0.2284], ["N", 0.6667, 0.1667, 0.2284], ["N", 0.8333, 0.5, 0.2284], ["N", 0.0, 0.8333, 0.2284], ["N", 1.0, 0.3333, 0.2284], ["H", 0.3333, 1.0, 0.2496], ["H", 0.1667, 0.1667, 0.2496], ["H", 0.3333, 0.5, 0.2496], ["H", 0.5, 0.8333, 0.2496], ["H", 0.6667, 0.6667, 0.2496], ["H", 0.6667, 0.1667, 0.2496], ["H", 0.8333, 0.5, 0.2496], ["H", 0.0, 0.8333, 0.2496], ["H", 1.0, 0.3333, 0.2496], ["O", 0.1373, 0.1751, 0.6673], ["Ga", 0.6979, 0.1702, 0.8892], ["Si", 0.3533, 0.0071, 0.6912], ["O", 0.8544, 0.9406, 0.7664], ["O", 0.8068, 0.6539, 0.9621], ["O", 0.6408, 0.4103, 0.8005], ["O", 0.6457, 0.8001, 0.7081], ["O", 0.1708, 0.5201, 0.9152], ["O", 0.7472, 0.6742, 0.6528], ["O", 0.1958, 0.0345, 0.9223], ["O", 0.2513, 0.9848, 0.7593], ["O", 0.7515, 0.639, 0.8779], ["O", 0.9917, 0.8496, 0.6713], ["O", 0.4764, 0.0059, 0.8193], ["O", 0.9626, 0.7989, 0.921], ["O", 0.1761, 0.6736, 0.6348], ["O", 0.6293, 0.4981, 0.9205], ["O", 0.6473, 0.802, 0.9629], ["Ga", 0.8059, 0.8127, 0.9426], ["O", 0.998, 0.6982, 0.6081], ["Ga", 0.5064, 0.8215, 0.9461], ["O", 0.4383, 0.1279, 0.6675], ["O", 0.718, 0.6779, 0.7858], ["O", 0.3209, 0.2226, 0.6268], ["Si", 0.5261, 0.855, 0.879], ["O", 0.5919, 0.5905, 0.8334], ["Ga", 0.575, 0.905, 0.6426], ["Si", 0.7289, 0.9541, 0.6961], ["Ga", 0.0534, 0.0195, 0.6888], ["O", 0.4045, 0.8756, 0.7726], ["O", 0.0895, 0.2358, 0.6142], ["O", 0.4672, 0.9353, 0.6199], ["Si", 0.3931, 0.8497, 0.8057], ["Si", 0.8373, 0.5955, 0.7322], ["Ga", 0.3268, 0.5619, 0.8881], ["O", 0.9652, 0.4448, 0.6139], ["Si", 0.2344, 0.1905, 0.9336], ["Si", 0.3567, 0.4322, 0.7622], ["O", 0.0551, 0.4195, 0.7299], ["O", 0.3508, 0.7429, 0.8737], ["O", 0.233, 0.0424, 0.7022], ["Ga", 0.6607, 0.1607, 0.9493], ["O", 0.8945, 0.5648, 0.8209], ["O", 0.044, 0.0668, 0.7271], ["O", 0.8039, 0.0606, 0.7221], ["Ga", 0.5729, 0.616, 0.7112], ["O", 0.511, 0.5569, 0.6248], ["O", 0.7045, 0.5115, 0.6084], ["Si", 0.6118, 0.5356, 0.8016], ["O", 0.527, 0.8805, 0.9115], ["O", 0.264, 0.4259, 0.644], ["O", 0.9857, 0.9475, 0.9619], ["O", 0.0423, 0.5277, 0.9611], ["Ga", 0.2247, 0.1046, 0.7397], ["O", 0.9854, 0.946, 0.6176], ["Ga", 0.114, 0.5901, 0.7169], ["O", 0.6133, 0.0132, 0.8657], ["O", 0.9579, 0.6118, 0.7103], ["Si", 0.1828, 0.5307, 0.9501], ["O", 0.8931, 0.5234, 0.911], ["Si", 0.0575, 0.3828, 0.7619], ["Si", 0.2683, 0.7138, 0.6628], ["Ga", 0.7625, 0.493, 0.9401], ["O", 0.1903, 0.4045, 0.9641], ["O", 0.4459, 0.5881, 0.9158], ["O", 0.2997, 0.4886, 0.854], ["Si", 0.48, 0.4721, 0.93], ["O", 0.0973, 0.2032, 0.9285], ["O", 0.4119, 0.7075, 0.651], ["Ga", 0.8177, 0.4335, 0.7873], ["O", 0.9928, 0.4505, 0.7821], ["O", 0.4769, 0.538, 0.6793], ["O", 0.361, 0.3211, 0.9178], ["O", 0.0541, 0.7557, 0.8624], ["Ga", 0.9892, 0.4341, 0.9], ["O", 0.5699, 0.386, 0.653], ["Ga", 0.8603, 0.8737, 0.6449], ["O", 0.9949, 0.8387, 0.7952], ["Si", 0.4663, 0.2291, 0.6416], ["O", 0.5988, 0.7665, 0.8682], ["O", 0.3029, 0.8653, 0.6732], ["O", 0.7795, 0.4671, 0.7523], ["Si", 0.6417, 0.5331, 0.6369], ["O", 0.7042, 0.3388, 0.9638], ["O", 0.531, 0.2083, 0.6129], ["Ga", 0.4113, 0.5814, 0.8253], ["O", 0.4809, 0.4891, 0.9629], ["Ga", 0.8824, 0.6643, 0.6798], ["O", 0.8408, 0.8219, 0.8396], ["O", 0.8605, 0.9785, 0.6758], ["Ga", 0.9124, 0.1206, 0.9279], ["O", 0.8963, 0.7482, 0.7458], ["O", 0.9076, 0.5517, 0.6563], ["O", 0.7272, 0.5867, 0.7076], ["Ga", 0.9585, 0.7553, 0.8283], ["O", 0.4223, 0.9937, 0.72], ["O", 0.2344, 0.7671, 0.8191], ["Si", 0.4106, 0.556, 0.6523], ["O", 0.6303, 0.9857, 0.6758], ["O", 0.603, 0.1837, 0.9168], ["Ga", 0.8747, 0.4133, 0.8401], ["Ga", 0.9208, 0.6842, 0.8908], ["O", 0.5257, 0.9871, 0.9639], ["O", 0.6969, 0.8678, 0.6226], ["Ga", 0.6359, 0.1444, 0.8308], ["Si", 0.9163, 0.0715, 0.7451], ["O", 0.8251, 0.1585, 0.9595], ["O", 0.3287, 0.6789, 0.9607], ["O", 0.9785, 0.211, 0.7633], ["O", 0.2036, 0.5949, 0.6851], ["O", 0.0367, 0.4974, 0.8631], ["Si", 0.0881, 0.907, 0.9418], ["O", 0.8842, 0.2414, 0.9025], ["O", 0.4654, 0.5457, 0.7412], ["O", 0.215, 0.7475, 0.7356], ["O", 0.1593, 0.8438, 0.9613], ["O", 0.7893, 0.2749, 0.8117], ["Si", 0.7036, 0.7143, 0.8559], ["Si", 0.1921, 0.2565, 0.6396], ["Si", 0.0063, 0.5871, 0.6304], ["O", 0.4622, 0.7538, 0.8138], ["O", 0.8084, 0.9402, 0.9183], ["O", 0.716, 0.2836, 0.86], ["O", 0.4437, 0.4841, 0.7937], ["O", 0.317, 0.2773, 0.7536], ["Si", 0.3213, 0.898, 0.7471], ["Ga", 0.1791, 0.6924, 0.8528], ["O", 0.2848, 0.1867, 0.9647], ["Si", 0.8687, 0.8058, 0.7746], ["O", 0.2217, 0.443, 0.7714]]}, "definitions": "The barrier for holes is the channel's valence edge less the insulator's, and that for electrons is the insulator's conduction edge less the channel's. By our own rule, the glass's valence edge passes over one filled level for every 20 anions, which in oxides usually puts it 0.2 to 0.7 eV under the highest, and with nitrogen can put it further. Its conduction edge passes over up to as many empty levels that are spread over fewer than ten atoms.", "run_times": ["r²SCAN and HSE06 on the channel's crystal (4 atoms): 11 s on 16 vCPUs (Intel Xeon).", "melt, quench and vibrations of the glass with PET-MAD, 6 runs (121 atoms): 2,472 to 2,570 s each on 4 vCPUs (AMD EPYC).", "r²SCAN relaxation of the glass in the DFT code, 6 runs (121 atoms): 271 to 536 s each on 16 vCPUs (AMD EPYC, Intel Xeon).", "levels of the glass in the DFT code, once with HSE06 and twice with dielectric-dependent PBE0, 6 runs (121 atoms): 306 to 722 s each on 16 vCPUs (AMD EPYC).", "melt and quench of the insulator on the channel with PET-MAD, 10 runs (298 atoms): 1,031 to 2,038 s each on 16 vCPUs (AMD EPYC, Intel Xeon).", "r²SCAN relaxation of the stack in the DFT code, 10 runs (388 atoms): 245 to 901 s each on 16 vCPUs (AMD EPYC, Intel Xeon)."]}